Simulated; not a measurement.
{"step": "CH3C* → CH3* + C*", "face": "Al₃Sc(111)", "about": "Part of a network of reactions for the thermal atomic layer deposition of Al3Sc on itself. The slab was cut from the crystal at rev-vdW-DF2's lattice (a = 4.094 Å), and is 7.3 Å thick, with its lowest 50% of atoms held and Al and Sc outermost. In rev-vdW-DF2 it had the lowest surface energy of 9 endings of 5 low-index faces that aren't polar, each in its smallest cell, at chemical potentials midway between those of the film's equilibria with its two neighbouring solids. In rev-vdW-DF2's tests of this slab with Cl, CO and an adatom, a finer k-mesh than the energies' moved an energy of adsorption by up to 0.03 eV (2.3%), a wider cell (where the site was the same) by 0.04 eV (2.8%), and more held layers by 0.11 eV (7.6%), where the percentages are of those energies' mean size.", "method": "Plane-wave PAW DFT in our DFT code. rev-vdW-DF2 made the structures and vibrations, from starts that learned potentials proposed, and r²SCAN+rVV10, optB88-vdW and RPBE are single points on those structures. optB88-vdW is close kin to rev-vdW-DF2, so their agreement shows little, and RPBE has no dispersion, so it binds large fragments too weakly. A star marks what is adsorbed. Each fragment is alone in its cell on a clean face, where a film that grows is crowded and rough. Energies are electronic, with no zero-point energy unless they say so. The slab is Al48Sc16, with its lowest 32 atoms held, in a cell of 1.16 nm² by 22.5 Å, with a dipole correction. Its k-mesh is 2×2 shifted for structures and 3×3 shifted for energies, which are extrapolated from a Gaussian smearing of 0.2 eV. Each energy had a search for lower electronic states. rev-vdW-DF2's also tested for a magnet, and the other methods have spin only where it found one. Wavenumbers are with the slab held still, so by the reduced mass the stretch of a bond to one of its atoms is too low, by up to about half where that atom is much the lighter. Reactants and products are each at their lowest found, and apart, from runs that aren't among those timed here. Atoms count as bonded within 1.22 times the sum of their covalent radii plus 0.1 Å, and hollows of different stacking aren't told apart.", "search": "The learned potential PET-MAD began 18 scans and 40 guesses with the bonds half made, and refined the lowest, which it also tried at 24 other places. Another learned potential climbed from 32 copies of the lowest tops. DFT tried 2 of the lowest paths, and a lower one may exist. Moves between sites and conformers are taken to be faster than the step. One calculator jumped between all these structures, which is the likely cause of any warning on its trajectory's energy.", "known_errors": ["Against 15 barriers of small molecules on Ru, Rh, Ir and NiAl, derived from measurements (three are those of functionals that match molecular beams, one of them RPBE), the mean absolute error was 0.41 eV (46% of the mean size) in rev-vdW-DF2, 0.50 (55%) in r²SCAN+rVV10, 0.35 (39%) in optB88-vdW and 0.16 (18%) in RPBE. On average rev-vdW-DF2 put the 7 from the gas 0.56 eV (77%) too low, the 5 splittings on the surface 0.29 eV (31%) too low and the 3 recombinations 0.28 eV (22%) too high. In rev-vdW-DF2, 29 differences between them of over 0.2 eV (0.87 on average) were 58% off, and 86% had the right sign. So rev-vdW-DF2 missed our pass mark (0.2 eV and 25%, with differences under 50% off and 85% right in sign). RPBE met it. Trends between faces are barely tested. No measured case had a halogen, a precursor or a large ligand, or was on Mo or a silicide.", "A random 162 steps were searched again on PET-MAD alone, about three times as hard and from another seed. In rev-vdW-DF2 its top was over 0.1 eV lower (about 14% of a typical barrier) in 24, and that much higher in 11. Only 10 of the lower ones were converged saddles that lead to the products, and those were at most 0.5 eV lower.", "As a test of the program alone, VASP made r²SCAN+rVV10 single points on the same structures for 1099 steps of smaller fragments without spin. Its barriers differed from our DFT code's by a mean 0.004 eV (0.6% of their mean size), and by at most 0.03."], "outcome": "The top is a saddle that was converged on DFT's forces, with a negative curvature along its mode. DFT relaxations from its two sides gave the structures before and after it. Those could stop at 0.05 eV/Å, so either may be a shelf and no true minimum.", "top_above_the_reactants_eV": {"rev-vdW-DF2": 1.72, "r²SCAN+rVV10": 1.7, "optB88-vdW": 1.68, "RPBE": 1.82, "range": "0.14 eV, 8% of their mean size (0.04 eV without RPBE)"}, "reaction_energy_eV": {"rev-vdW-DF2": -0.37, "r²SCAN+rVV10": -0.43, "optB88-vdW": -0.4, "RPBE": -0.14, "range": "0.29 eV, 87% of their mean size (0.06 eV without RPBE)", "signs": "agree"}, "rates": {"about": "By transition-state theory, at kT/h over the highest in free energy of the top and the two sides, with no tunnelling, diffusion or count of equivalent paths. Where two fragments meet, a constant is per site, and is to be multiplied by both coverages. The adsorbate's atoms vibrate harmonically on a rigid slab, with imaginary modes and those under 50 cm⁻¹ raised to that, which understates the entropy of what is loosely bound.", "°C": [200, 300, 400], "forward": {"rev-vdW-DF2_zero_point_change_to_the_top_eV": -0.09, "rev-vdW-DF2_prefactor_over_the_top_at_300_°C_per_s": "1.8e+13", "log10_rate_constant_per_s": {"rev-vdW-DF2": [-4.2, -1.0, 1.2], "r²SCAN+rVV10": [-4.0, -0.9, 1.3], "optB88-vdW": [-3.8, -0.7, 1.5], "RPBE": [-5.2, -1.9, 0.5], "range": [1.4, 1.2, 1.0], "range_without_RPBE": [0.4, 0.3, 0.3]}}, "backward": {"rev-vdW-DF2_zero_point_change_to_the_top_eV": -0.04, "rev-vdW-DF2_prefactor_over_the_top_at_300_°C_per_s": "9.4e+12", "log10_rate_constant_per_s": {"rev-vdW-DF2": [-8.9, -5.1, -2.4], "r²SCAN+rVV10": [-9.4, -5.5, -2.7], "optB88-vdW": [-8.8, -5.0, -2.3], "RPBE": [-7.6, -3.9, -1.4], "range": [1.8, 1.6, 1.3], "range_without_RPBE": [0.6, 0.5, 0.4]}}}, "in_rev-vdW-DF2": {"apart": {"CH3C*": "C to 2 Al and 1 Sc; C to 1 Sc; H to 1 Sc", "CH3*": "C to 1 Al and 1 Sc; H to 1 Sc", "C*": "C to 4 Al and 2 Sc"}, "along_the_path": {"before": {"eV_against_the_top_on_the_structures_mesh": -1.47, "parting_C1–C2_Å": 1.55, "bonded": "C to 3 Al"}, "top": {"eV_against_the_top_on_the_structures_mesh": 0.0, "parting_C1–C2_Å": 2.17, "bonded": "C to 3 Al and 1 Sc; C to 1 Al"}, "after": {"eV_against_the_top_on_the_structures_mesh": -1.45, "parting_C1–C2_Å": 3.27, "bonded": "C to 3 Al and 2 Sc; C to 1 Al and 1 Sc; H to 1 Sc"}}, "at_the_top": {"bonds_to_the_slab_Å": {"C1–Al(s)": [1.95, 1.99, 2.08], "C1–Sc(s)": [2.5], "C2–Al(s)": [2.26]}, "own_bonds_Å": {"C2–H3": 1.09, "C2–H4": 1.11, "C2–H5": 1.11}, "bader_charge_e": -2.5, "bader_charges_e": {"C1": -2.14, "C2": -0.39, "H3": 0.05, "H4": 0.03, "H5": -0.05}, "work_function_eV": {"clean": 4.43, "with_it": 4.14}, "d_band_centre_of_the_bonded_atoms_when_clean_eV": 1.92, "largest_move_of_a_slab_atom_Å": 0.56, "wavenumbers_cm-1": "508i 150 204 210 285 386 603 654 715 1155 1290 1420 2817 2935 3067", "structure_Å": "C1 0.00 0.00 0.11; C2 0.57 -1.19 1.83; H3 0.32 -0.28 2.38; H4 0.03 -2.04 2.29; H5 1.66 -1.34 1.95; Sc(s) -0.15 -0.26 -2.38; Al(s) -0.29 -2.05 -0.07; Al(s) -1.89 0.60 -0.04; Al(s) 1.71 0.85 -0.28"}}, "doubts": ["Some of these results are doubtful; see the notes after them."], "notes_on_the_results": {"doubts": ["C* has an atom of C sunk below the slab's outer ones, and lies 0.60 eV in rev-vdW-DF2 under its lowest pose without that. Sites under a face weren't sought, so another face's or fragment's may have been missed."]}, "run_times": ["a search for a fragment's poses with the learned potential PET-MAD (69 atoms): 173 s on 16 vCPUs (AMD EPYC).", "a search for a step's saddles with the learned potential PET-MAD (69 atoms): 1,076 s on 16 vCPUs (AMD EPYC).", "rev-vdW-DF2 search for a saddle and its ends in our DFT code, with the learned potential PET-MAD choosing the steps (69 atoms): 530 s on 16 vCPUs (AMD EPYC).", "rev-vdW-DF2 relaxation of a slab in our DFT code (64 atoms): 17 s on 16 vCPUs (AMD EPYC).", "rev-vdW-DF2 single point on a slab in our DFT code, with a search for lower electronic states, 3 runs (64 to 69 atoms): 12 to 183 s each on 16 vCPUs (AMD EPYC).", "r²SCAN+rVV10 single point on a slab in our DFT code, with a search for lower electronic states, 2 runs (64 to 69 atoms): 69 to 111 s each on 16 vCPUs (AMD EPYC).", "optB88-vdW single point on a slab in our DFT code, with a search for lower electronic states, 2 runs (64 to 69 atoms): 25 to 29 s each on 16 vCPUs (AMD EPYC).", "RPBE single point on a slab in our DFT code, with a search for lower electronic states, 2 runs (64 to 69 atoms): 20 to 25 s each on 16 vCPUs (AMD EPYC).", "searches for saddles and their ends with a learned potential, and not DFT (69 atoms): 36 s on one shared H100.", "rev-vdW-DF2 force constants of an adsorbate by finite differences in our DFT code (69 atoms): 354 s on 16 vCPUs (AMD EPYC)."]}